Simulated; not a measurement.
{"material": "amorphous Si₀.₆Hf₀.₄O₂ on 3C-SiC", "family": "amorphous insulators on silicon, germanium and other cubic channels", "design": {"channel": "3C-SiC", "host": "Si", "guest": "Hf", "share": 0.4, "nitrogen": 0}, "what": "one cell of amorphous Si₀.₆Hf₀.₄O₂", "formula": "Hf14O70Si21", "method": "Quenched from the melt with the learned potential PET-MAD, which also gave the vibrations, and relaxed with its cell in r²SCAN (our DFT code). The gap with vibrations is from one snapshot, so its difference from the gap at rest is noisy. A gap is at Γ. It passes over one filled level for every 20 anions, and up to as many empty ones that are spread over fewer than ten atoms. The optical permittivity is from r²SCAN in VASP.", "check_against_measurements": {"summary": "This method failed its check, against internal photoemission from one group on 12 channels and photoemission from seven groups on silicon. Between channels, a change in the insulator's conduction edge over the channel's valence edge was 0.68 eV off (root mean square), where 0.5 was allowed and predicting no change gives 0.70. A change of insulator was 0.69 eV off for electrons, against 0.64, and 0.87 for holes, against 0.92. Without silica, both were about twice as far off as predicting no change. Against internal photoemission, the conduction edges of insulators other than silica lay 0.5 eV too low on silicon, on average, and 0.5 eV too high on germanium. Barriers for holes were 0.7 eV too high on average, and Al₂O₃'s and HfO₂'s on silicon 0.9 to 2.3 eV too high. Nine of the alloy channels weren't compared, SiGe among them. The channel's gap, which the barrier for electrons subtracts, is unchecked, as are the density, the permittivity and the bonds.", "properties": {}}, "caveats": ["By our own rule, a cell is partly crystallised if its cations' strongest Bragg peak is over half a perfect crystal's. Glassy ones have 0.15 to 0.4 of it, and some lie between.", "The hybrid's gaps of these glasses can miss those of real films by about 2 eV either way. Silica's is 9.9 eV against a measured 8.9 (Afanas'ev and Stesmans, 2000)."], "quench_ps": 13.8, "partly_crystallised": false, "density_g_cm3": 4.25, "optical_permittivity_zz": 2.533, "gap_ev": {"r2scan": 5.332, "hse06": 6.407, "dielectric_dependent_pbe0": 8.57, "dielectric_dependent_pbe0_with_vibrations": 8.195}, "cations": {"Hf": {"anions_around": 5.5, "median_bond_angstrom": 2.037}, "Si": {"anions_around": 4.0, "median_bond_angstrom": 1.619}}, "largest_force_left_ev_angstrom": 0.058, "structure_from_learned_potential": {"lattice_angstrom": [[11.76, 0.0, 0.0], [0.0, 11.76, 0.0], [0.0, 0.0, 11.76]], "sites_fractional": [["O", 0.4371, 0.9106, 0.3815], ["O", 0.6509, 0.9422, 0.2995], ["O", 0.7201, 0.8448, 0.0999], ["O", 0.2075, 0.9551, 0.4603], ["O", 0.2698, 0.9031, 0.9199], ["O", 0.0975, 0.9566, 0.0604], ["O", 0.7962, 0.0082, 0.7315], ["Si", 0.1414, 0.5162, 0.8275], ["Si", 0.0959, 0.0298, 0.4202], ["O", 0.2683, 0.2588, 0.9115], ["Si", 0.4025, 0.6773, 0.6777], ["O", 0.6281, 0.2407, 0.0045], ["O", 0.9103, 0.8727, 0.599], ["Si", 0.18, 0.607, 0.5803], ["Si", 0.631, 0.313, 0.3537], ["O", 0.8882, 0.4162, 0.5652], ["Hf", 0.8079, 0.0917, 0.3696], ["O", 0.833, 0.1039, 0.9693], ["O", 0.1038, 0.7132, 0.5366], ["O", 0.1434, 0.0683, 0.292], ["Hf", 0.8937, 0.4543, 0.1758], ["Hf", 0.1152, 0.2326, 0.2287], ["Si", 0.7908, 0.9404, 0.6141], ["O", 0.9052, 0.6429, 0.7254], ["O", 0.6364, 0.3907, 0.2371], ["O", 0.2523, 0.536, 0.9031], ["Si", 0.8978, 0.5931, 0.8568], ["O", 0.763, 0.0263, 0.512], ["O", 0.4098, 0.6507, 0.0589], ["O", 0.5141, 0.3981, 0.8452], ["Hf", 0.8252, 0.7156, 0.1029], ["O", 0.898, 0.4409, 0.3391], ["O", 0.6077, 0.0434, 0.1098], ["O", 0.3001, 0.9261, 0.1443], ["Si", 0.1568, 0.261, 0.8312], ["O", 0.5097, 0.3094, 0.415], ["Hf", 0.2862, 0.8877, 0.306], ["O", 0.3245, 0.4196, 0.4145], ["O", 0.3188, 0.7194, 0.2618], ["Hf", 0.4118, 0.5163, 0.9568], ["O", 0.0915, 0.1202, 0.5207], ["O", 0.3837, 0.3849, 0.0509], ["O", 0.6867, 0.8504, 0.62], ["Si", 0.4338, 0.683, 0.1905], ["Si", 0.8568, 0.3604, 0.443], ["Hf", 0.1106, 0.6879, 0.2031], ["Hf", 0.2412, 0.0978, 0.5988], ["O", 0.6784, 0.1893, 0.3217], ["O", 0.1304, 0.334, 0.3577], ["O", 0.1641, 0.5489, 0.292], ["Si", 0.6982, 0.9608, 0.169], ["O", 0.1467, 0.496, 0.5114], ["Si", 0.5508, 0.853, 0.3337], ["Si", 0.6367, 0.7419, 0.5538], ["O", 0.9451, 0.8034, 0.1749], ["O", 0.7975, 0.4996, 0.8322], ["O", 0.4248, 0.1566, 0.0351], ["O", 0.9684, 0.5974, 0.1429], ["O", 0.1784, 0.1793, 0.7265], ["O", 0.6081, 0.7649, 0.422], ["O", 0.5206, 0.7888, 0.2142], ["O", 0.12, 0.8367, 0.2841], ["Si", 0.3977, 0.3309, 0.4914], ["Hf", 0.9312, 0.2269, 0.0219], ["O", 0.8548, 0.6893, 0.942], ["O", 0.8935, 0.2309, 0.4128], ["O", 0.7396, 0.2735, 0.8023], ["O", 0.017, 0.3461, 0.1369], ["O", 0.1781, 0.7487, 0.0645], ["O", 0.1377, 0.5995, 0.7142], ["Hf", 0.7839, 0.5144, 0.6498], ["Si", 0.26, 0.8757, 0.7855], ["O", 0.0216, 0.5453, 0.8929], ["O", 0.127, 0.842, 0.7601], ["O", 0.6289, 0.4613, 0.6697], ["O", 0.591, 0.4942, 0.0334], ["O", 0.8224, 0.0123, 0.2071], ["O", 0.7417, 0.5738, 0.1711], ["Si", 0.1918, 0.4524, 0.387], ["O", 0.7175, 0.3705, 0.4454], ["O", 0.8208, 0.3679, 0.0371], ["Si", 0.5546, 0.1235, 0.0112], ["O", 0.2983, 0.9747, 0.7005], ["Si", 0.2132, 0.8836, 0.0441], ["O", 0.7304, 0.642, 0.5593], ["O", 0.9863, 0.1372, 0.156], ["O", 0.4387, 0.5666, 0.7579], ["O", 0.3384, 0.2108, 0.521], ["O", 0.0446, 0.2308, 0.9045], ["Si", 0.6143, 0.5091, 0.1702], ["Hf", 0.0033, 0.9637, 0.1995], ["Si", 0.3326, 0.2584, 0.0324], ["Hf", 0.0156, 0.7667, 0.6657], ["O", 0.2463, 0.2341, 0.1349], ["Hf", 0.6814, 0.375, 0.9233], ["O", 0.5114, 0.574, 0.2342], ["O", 0.5788, 0.0625, 0.8899], ["O", 0.9679, 0.9932, 0.3782], ["O", 0.344, 0.766, 0.7618], ["O", 0.4266, 0.3879, 0.6175], ["Hf", 0.7315, 0.1118, 0.841], ["O", 0.3146, 0.6349, 0.5801], ["Si", 0.5026, 0.4461, 0.7148], ["O", 0.1381, 0.3886, 0.781], ["O", 0.5187, 0.7124, 0.6182]]}, "structure_after_r2scan": {"lattice_angstrom": [[11.911, 0.409, -0.148], [0.409, 11.898, 0.19], [-0.148, 0.19, 11.621]], "sites_fractional": [["O", 0.4327, 0.9101, 0.3589], ["O", 0.6444, 0.927, 0.2967], ["O", 0.7248, 0.8578, 0.0985], ["O", 0.2103, 0.9089, 0.4575], ["O", 0.2367, 0.8972, 0.9078], ["O", 0.075, 0.9514, 0.0576], ["O", 0.7756, 0.9917, 0.7303], ["Si", 0.1379, 0.5272, 0.8297], ["Si", 0.122, 0.0118, 0.4239], ["O", 0.2619, 0.2692, 0.9217], ["Si", 0.3916, 0.6839, 0.6679], ["O", 0.631, 0.2547, 0.0049], ["O", 0.8863, 0.8588, 0.5895], ["Si", 0.175, 0.6024, 0.571], ["Si", 0.6441, 0.3142, 0.3524], ["O", 0.8865, 0.4274, 0.5705], ["Hf", 0.8359, 0.1014, 0.3797], ["O", 0.8444, 0.0915, 0.9784], ["O", 0.085, 0.6998, 0.5182], ["O", 0.1655, 0.0509, 0.2938], ["Hf", 0.8922, 0.4484, 0.173], ["Hf", 0.1228, 0.2212, 0.2389], ["Si", 0.7713, 0.9371, 0.6059], ["O", 0.8998, 0.6478, 0.7239], ["O", 0.6514, 0.3927, 0.2343], ["O", 0.257, 0.5356, 0.8908], ["Si", 0.9006, 0.6061, 0.8616], ["O", 0.7641, 0.0362, 0.5083], ["O", 0.4045, 0.6491, 0.0508], ["O", 0.5018, 0.3929, 0.8469], ["Hf", 0.8184, 0.7171, 0.102], ["O", 0.8934, 0.4367, 0.3393], ["O", 0.6219, 0.0633, 0.1202], ["O", 0.2834, 0.9096, 0.1302], ["Si", 0.1458, 0.2727, 0.8476], ["O", 0.5224, 0.3037, 0.4072], ["Hf", 0.2826, 0.8738, 0.2983], ["O", 0.3354, 0.4197, 0.4088], ["O", 0.3285, 0.7104, 0.2624], ["Hf", 0.4113, 0.5116, 0.9589], ["O", 0.1306, 0.1128, 0.5111], ["O", 0.3773, 0.3885, 0.0614], ["O", 0.6644, 0.8608, 0.5926], ["Si", 0.4351, 0.6805, 0.1818], ["Si", 0.8582, 0.3647, 0.452], ["Hf", 0.0957, 0.6816, 0.1954], ["Hf", 0.2543, 0.129, 0.6191], ["O", 0.7034, 0.1953, 0.3194], ["O", 0.1479, 0.3283, 0.358], ["O", 0.1626, 0.5451, 0.2898], ["Si", 0.703, 0.9647, 0.1793], ["O", 0.1585, 0.4856, 0.5121], ["Si", 0.5444, 0.8449, 0.3155], ["Si", 0.6158, 0.7471, 0.5463], ["O", 0.9396, 0.7933, 0.1784], ["O", 0.8207, 0.5012, 0.8458], ["O", 0.4338, 0.1688, 0.0391], ["O", 0.9598, 0.5895, 0.1376], ["O", 0.1704, 0.2057, 0.7327], ["O", 0.5946, 0.7492, 0.4092], ["O", 0.518, 0.784, 0.1946], ["O", 0.1164, 0.8252, 0.2741], ["Si", 0.4192, 0.3369, 0.4904], ["Hf", 0.929, 0.2162, 0.0335], ["O", 0.8427, 0.7013, 0.9384], ["O", 0.9069, 0.2356, 0.4388], ["O", 0.7549, 0.2631, 0.8093], ["O", 0.0168, 0.3347, 0.144], ["O", 0.1609, 0.7418, 0.0567], ["O", 0.131, 0.6001, 0.7057], ["Hf", 0.7889, 0.5224, 0.6644], ["Si", 0.2416, 0.8782, 0.7719], ["O", 0.0311, 0.5806, 0.9], ["O", 0.1156, 0.8497, 0.7276], ["O", 0.6469, 0.4608, 0.7223], ["O", 0.5913, 0.4933, 0.0249], ["O", 0.8248, 0.0024, 0.2287], ["O", 0.7395, 0.5746, 0.16], ["Si", 0.2005, 0.4464, 0.3846], ["O", 0.7199, 0.3701, 0.4515], ["O", 0.8205, 0.3597, 0.0392], ["Si", 0.5647, 0.1411, 0.0157], ["O", 0.2867, 0.9851, 0.7027], ["Si", 0.1914, 0.8748, 0.0359], ["O", 0.7038, 0.6404, 0.5773], ["O", 0.9823, 0.1331, 0.1823], ["O", 0.4449, 0.5755, 0.7498], ["O", 0.3621, 0.2276, 0.5435], ["O", 0.0451, 0.2253, 0.9204], ["Si", 0.62, 0.5093, 0.162], ["Hf", 0.9991, 0.9505, 0.2058], ["Si", 0.3321, 0.2647, 0.0428], ["Hf", 0.0084, 0.7613, 0.6506], ["O", 0.2498, 0.231, 0.1441], ["Hf", 0.6867, 0.3773, 0.9114], ["O", 0.5179, 0.5711, 0.2282], ["O", 0.5894, 0.0774, 0.8964], ["O", 0.9896, 0.9951, 0.389], ["O", 0.3287, 0.769, 0.7519], ["O", 0.4636, 0.4047, 0.6037], ["Hf", 0.7416, 0.103, 0.8463], ["O", 0.3041, 0.6365, 0.5747], ["Si", 0.5114, 0.4532, 0.7202], ["O", 0.1101, 0.401, 0.8032], ["O", 0.4961, 0.7337, 0.6061]]}, "run_times": ["r²SCAN and HSE06 on the channel's crystal in our DFT code (8 atoms): 9 s on 16 vCPUs (AMD EPYC).", "melt, quench and vibrations of the glass with PET-MAD, 6 runs (105 atoms): 2,410 to 2,754 s each on 4 vCPUs (AMD EPYC).", "r²SCAN relaxation of the glass in our DFT code, 6 runs (105 atoms): 123 to 707 s each on 16 vCPUs (AMD EPYC, Intel Xeon).", "levels of the glass in our DFT code, once with HSE06 and twice with dielectric-dependent PBE0, 6 runs (105 atoms): 325 to 522 s each on 16 vCPUs (AMD EPYC).", "melt and quench of the insulator on the channel with PET-MAD, 10 runs (240 atoms): 622 to 1,269 s each on 16 vCPUs (AMD EPYC, Intel Xeon).", "r²SCAN relaxation of the stack in our DFT code, 10 runs (240 atoms): 90 to 323 s each on 16 vCPUs (AMD EPYC, Intel Xeon)."]}